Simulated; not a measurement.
{"formula": "MgRhSn", "space_group": "P4/nmm", "property": "orbital make-up of the electronic states", "method": {"name": "r²SCAN, with Löwdin's projections of the states", "program": "our DFT code", "known_error": "In our tests on 61 crystals, our DFT code and VASP agreed within 0.05 eV on a centre and 1 point on a share nine times in ten, but another choice of orbitals often changes a share by 10 to 60% of itself, and typically moves a centre by 0.1 eV, or by 0.3 for an early metal's d and 0.7 for a metal's p."}, "notes": ["Our DFT code projects the states on free atoms' orbitals, made orthogonal by Löwdin's method, and our own script averages over energy, so counts and shares are approximate.", "A shell's centre is the mean energy of the middle 80% of its filled states, over all its element's atoms, and its marks are the means around their 10% and 90% points. Its count includes its share of the bonds, so a formally empty shell has one too.", "Energies are from the Fermi level, and states are counted down to −12 eV, or −17 for Sn 5s and Sn 5p. A shell may have gaps between its marks, so its centre is a mean and needn't be a level. Weight in a distant band can pull a mark far out, and the centre too.", "Densities of states are of both spins, and are converged to about 5%, except beside narrow peaks and in dips. Those at the Fermi level are averaged over about 0.1 eV, so beside a steep edge they take in its tail.", "The rest of the states lies in shells that aren't named, such as most elements' outer s, or in no orbital, as between the atoms. Most metals' empty p shells aren't projected on, so their neighbours' counts and shares take in part of that weight.", "These states are calculated without spin–orbit coupling, which would split Sn 5p."], "structure": {"origin_choice": 2, "cell": {"a": 4.29, "c": 6.351}, "sites": [["Mg", "2c", 0.25, 0.25, 0.275], ["Rh", "2a", 0.75, 0.25, 0], ["Sn", "2c", 0.25, 0.25, 0.7419]], "relaxed_in": "r²SCAN", "starting_structure": "a calculated one from the Alexandria database"}, "values": {"filled_shells": {"Rh 4d": {"electrons_per_atom": 8.6, "centre_eV": -2.82, "lower_mark_eV": -4.6, "upper_mark_eV": -1.5}, "Sn 5s": {"electrons_per_atom": 1.6, "centre_eV": -7.8, "lower_mark_eV": -9.3, "upper_mark_eV": -2.8}, "Sn 5p": {"electrons_per_atom": 3.2, "centre_eV": -3.14, "lower_mark_eV": -5.3, "upper_mark_eV": -0.7}}, "states_at_the_fermi_level_per_eV_per_atom": 0.56, "mean_states_per_eV_per_atom_in_ranges_from_the_fermi_level": {"−1.5 to 0 eV": 0.35, "−0.3 to 0 eV": 0.42, "0 to 0.3 eV": 0.59, "0 to 1.5 eV": 0.46}, "shares_at_the_fermi_level_percent": {"Rh 4d": 41, "Sn 5p": 40, "Sn 5s": 3, "the rest": 15}, "states_at_the_fermi_level_per_eV_per_atom_of_its_element": {"Rh 4d": 0.69, "Sn 5s": 0.052, "Sn 5p": 0.68}}, "ground_state": {"method": "r²SCAN", "program": "our DFT code", "energy_above_hull_meV_per_atom": 10, "magnetic_order": "none"}, "notes_on_the_results": {"notes": ["Within 1.5 eV of the Fermi level the density of states, per eV and atom and averaged over about 0.1 eV, is highest (0.77) at the lower end of that range. Within 1.5 eV of the Fermi level it is lowest (0.20) at −0.75 eV."]}, "run_times": {"this_property": ["Our DFT code, r²SCAN single point with density of states (6 atoms, 384 k-points, 2,475-point k-mesh for the density of states): 26 s on 4 vCPUs (AMD EPYC)."]}}